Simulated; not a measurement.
{"series": "K in the voids of amorphous mononitrides", "what_changes": "the metal", "about": "These values are gathered from the members' own records, and the series may have further members that aren't given here. A pair of members is compared in the methods that have both. The methods disagree on it if two put it in opposite orders, each by more than any stated margin, and it's otherwise too close to tell if one is within that margin. Signs are counted likewise. A percentage is null where the mean size is within the margin. Agreement between methods doesn't show that they're right.", "quantities": [{"quantity": "the mean solution energy of an extra atom that was put into a void, against its element, in eV", "methods_and_checks": ["Plane-wave PAW DFT, on paths that a learned potential proposed, in cells of 100 to 120 atoms that learned potentials quenched. The other methods are single points on them, and PBEsol's and RPBE's are scaled to their own volumes. This missed its check. It rests on three loose measurements of Cu's activation energy, with a mark of 25% on average. The last probably includes the energy of solution, and our mean top over the element is 58% under it. We found no value that we could use for amorphous Ta–N, Ta–Si–N, Ti–Si–N, W–N or a carbide. In 32 scored cases in metallic glasses the same barrier was on average 53% off, and too low in all. So these single hops' barriers and rates shouldn't be taken for those of long-range diffusion. No solution energy was checked. Sites differ, so in nitrides and carbides a case's mean solution energy has a standard error of about 0.24 eV (34% of its typical size), and its mean barrier one of 0.23 eV (18%). In other hosts those are 0.16 eV (26%) and 0.18 eV (16%)."], "members": [{"member": "amorphous TiN", "note": "Its record has doubts on 3 of 4 places.", "r²SCAN": 2.75, "PBEsol": 2.42, "RPBE": 3.01}, {"member": "amorphous VN"}, {"member": "amorphous NbN", "note": "In 1 of 6 places it took a host atom's site. Its record has doubts on 2 of 6 places.", "r²SCAN": 2.17, "PBEsol": 2.05, "RPBE": 2.68}, {"member": "amorphous MoN", "note": "In 1 of 6 places it took a host atom's site. Its record has doubts on 3 of 6 places.", "r²SCAN": 2.12, "PBEsol": 1.98, "RPBE": 2.55}, {"member": "amorphous TaN", "note": "In 2 of 6 places it took a host atom's site. Its record has doubts on 4 of 6 places.", "r²SCAN": 2.19, "PBEsol": 1.92, "RPBE": 2.58}, {"member": "amorphous WN", "note": "Its record has doubts on 4 of 6 places.", "PBEsol": 1.04, "RPBE": 1.57}]}, {"quantity": "the mean barrier of the lowest single hop that was found from where it came to rest, in eV", "methods_and_checks": ["Plane-wave PAW DFT, on paths that a learned potential proposed, in cells of 100 to 120 atoms that learned potentials quenched. The other methods are single points on them, and PBEsol's and RPBE's are scaled to their own volumes. This missed its check. It rests on three loose measurements of Cu's activation energy, with a mark of 25% on average. The last probably includes the energy of solution, and our mean top over the element is 58% under it. We found no value that we could use for amorphous Ta–N, Ta–Si–N, Ti–Si–N, W–N or a carbide. In 32 scored cases in metallic glasses the same barrier was on average 53% off, and too low in all. So these single hops' barriers and rates shouldn't be taken for those of long-range diffusion. No solution energy was checked. Sites differ, so in nitrides and carbides a case's mean solution energy has a standard error of about 0.24 eV (34% of its typical size), and its mean barrier one of 0.23 eV (18%). In other hosts those are 0.16 eV (26%) and 0.18 eV (16%)."], "members": [{"member": "amorphous TiN", "note": "Its record has doubts on 3 of 4 places.", "r²SCAN": 2.08, "PBEsol": 2.1, "RPBE": 2.02}, {"member": "amorphous VN"}, {"member": "amorphous NbN", "note": "In 1 of 6 places it took a host atom's site. Its record has doubts on 2 of 6 places.", "r²SCAN": 3.65, "PBEsol": 3.62, "RPBE": 3.32}, {"member": "amorphous MoN", "note": "In 1 of 6 places it took a host atom's site. Its record has doubts on 3 of 6 places.", "r²SCAN": 1.71, "PBEsol": 1.61, "RPBE": 1.45}, {"member": "amorphous TaN", "note": "5 of 6 places gave a value. In 2 of 6 places it took a host atom's site. Its record has doubts on 4 of 6 places.", "r²SCAN": 2.72, "PBEsol": 2.78, "RPBE": 2.43}, {"member": "amorphous WN", "note": "Its record has doubts on 4 of 6 places.", "r²SCAN": 3.36, "PBEsol": 3.27, "RPBE": 3.02}]}, {"quantity": "the mean energy at that hop's top, against the guest's element, in eV", "methods_and_checks": ["Plane-wave PAW DFT, on paths that a learned potential proposed, in cells of 100 to 120 atoms that learned potentials quenched. The other methods are single points on them, and PBEsol's and RPBE's are scaled to their own volumes. This missed its check. It rests on three loose measurements of Cu's activation energy, with a mark of 25% on average. The last probably includes the energy of solution, and our mean top over the element is 58% under it. We found no value that we could use for amorphous Ta–N, Ta–Si–N, Ti–Si–N, W–N or a carbide. In 32 scored cases in metallic glasses the same barrier was on average 53% off, and too low in all. So these single hops' barriers and rates shouldn't be taken for those of long-range diffusion. No solution energy was checked. Sites differ, so in nitrides and carbides a case's mean solution energy has a standard error of about 0.24 eV (34% of its typical size), and its mean barrier one of 0.23 eV (18%). In other hosts those are 0.16 eV (26%) and 0.18 eV (16%)."], "members": [{"member": "amorphous TiN", "note": "Its record has doubts on 3 of 4 places.", "r²SCAN": 4.83, "PBEsol": 4.52, "RPBE": 5.02}, {"member": "amorphous VN"}, {"member": "amorphous NbN", "note": "In 1 of 6 places it took a host atom's site. Its record has doubts on 2 of 6 places.", "r²SCAN": 5.82, "PBEsol": 5.67, "RPBE": 6.0}, {"member": "amorphous MoN", "note": "In 1 of 6 places it took a host atom's site. Its record has doubts on 3 of 6 places.", "r²SCAN": 3.83, "PBEsol": 3.59, "RPBE": 4.0}, {"member": "amorphous TaN", "note": "5 of 6 places gave a value. In 2 of 6 places it took a host atom's site. Its record has doubts on 4 of 6 places.", "r²SCAN": 5.14, "PBEsol": 4.91, "RPBE": 5.25}, {"member": "amorphous WN", "note": "Its record has doubts on 4 of 6 places.", "r²SCAN": 4.49, "PBEsol": 4.32, "RPBE": 4.59}]}]}